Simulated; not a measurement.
{"formula": "Li2CdW2O8", "space_group": "P-1", "property": "effective masses", "method": {"name": "r²SCAN without spin–orbit coupling or phonons, as the bare bands' conductivity masses, averaged over each edge's carriers at 300 K", "program": "The DFT code and BoltzTraP2 26.3.1", "known_error": "In our tests against HSE06 with spin–orbit coupling, r²SCAN's mean masses were 8% off for the electrons of 12 semiconductors and 13% off for the holes of nine, which were mostly too light."}, "notes": ["A carrier's mass is the harmonic mean over directions.", "The distance to the next band is the least at one k-point, among the states within 0.1 eV of the edge.", "Coordinates of k are in the reciprocal axes of the conventional cell.", "The remaining notes are on the crystal's structure and ground state.", "In a wide-gap oxide of Ti, V, Nb, Ta, Mo or W, the gap in r²SCAN is typically 0 to 15% below the measured edge of absorption, by our tests."], "values": {"electron_mass_mₑ": 2.4, "electron_masses_by_direction_mₑ": {"at 8° from [1−11]": 1.5, "at 18° from the normal to the bc plane": 2.9, "at 9° from [011]": 4.7}, "electron_density_of_states_mass_mₑ": 5.0, "effective_density_of_conduction_states_at_300_K_per_cm3": 2.8e+20, "conduction_bottom_at": "zone-boundary point k = (0.5, 0, 0)", "distance_to_the_next_conduction_band_eV": 0.25, "hole_mass_mₑ": 1.0, "hole_masses_by_direction_mₑ": {"at 15° from [111]": 0.47, "at 7° from a": 1.5, "at 15° from [01−1]": 7.7}, "hole_density_of_states_mass_mₑ": 1.6, "effective_density_of_valence_states_at_300_K_per_cm3": 5.1e+19, "valence_top_at": "zone-boundary point k = (0.5, −0.5, 0)", "distance_to_the_next_valence_band_eV": 0.49}, "structure": {"cell": {"a": 4.997, "b": 5.776, "c": 6.078, "alpha": 109.8, "beta": 91.04, "gamma": 114.95}, "sites": [["Li", "2i", 0.468, 0.9174, 0.2628], ["Cd", "1a", 0, 0, 0], ["W", "2i", 0.2338, 0.4674, 0.6613], ["O", "2i", 0.0223, 0.7454, 0.2114], ["O", "2i", 0.0578, 0.7187, 0.6574], ["O", "2i", 0.4528, 0.2814, 0.5375], ["O", "2i", 0.4997, 0.7425, 0.9238]], "relaxed_in": "r²SCAN", "starting_structure": "a calculated one from the Open Quantum Materials Database"}, "ground_state": {"method": "r²SCAN", "program": "dft", "energy_above_hull_meV_per_atom": 6, "magnetic_order": "none"}, "run_times": {"this_property": ["r²SCAN single point with band energies, 5 runs (13 atoms, 64 k-points): from 8 s (bands at 190 k-points) to 23 s (bands at 301 k-points) on 16 vCPUs, summing to 67 s.", "r²SCAN single point with band energies (13 atoms, 64 k-points, bands at 1 k-point): 12 s on 4 vCPUs (Intel Xeon).", "BoltzTraP2, band interpolation and Boltzmann transport (13 atoms, 4 bands, 718 irreducible k-points): 18 s on 4 vCPUs (AMD EPYC).", "Together these used 20 vCPU-minutes."]}}